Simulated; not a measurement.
{"formula": "Na3TeCl7", "space_group": "Cm", "property": "refractive index and optical absorption", "method": {"name": "r²SCAN+rVV10 by independent particles, moved to HSE06's gap, without excitons, local fields, phonons or spin–orbit coupling", "program": "dft", "known_error": "In our tests on 54 crystals with direct gaps over 1.2 eV, it missed the refractive index measured below the gap by 3% on average, while Abbe numbers were about a quarter too high, and absorption near the edge was often only half the measured."}, "notes": ["If p, d or f levels of Te form a band edge, spin–orbit coupling mixes them, which can brighten a weak or forbidden transition, though not one that parity forbids.", "The onsets share the error of HSE06's gap. In our tests on 150 semiconductors to which it gave 1 to 4 eV, HSE06 missed the measured gap by 0.3 eV on average, and was up to about 1 eV too narrow in ionic ones.", "Coordinates of k are in the reciprocal axes of the conventional cell.", "The remaining notes are on the crystal's structure and ground state.", "The gap of a halide in r²SCAN+rVV10 is typically 25 to 35% too narrow, by our tests.", "With spin–orbit coupling a gap in r²SCAN+rVV10 is usually too narrow, so it needn't be nearer the real one than the gap without."], "caution": "Some of these results are doubtful; see the notes after them.", "values": {"refractive_index_at_long_wavelengths": 1.89, "electronic_permittivity": 3.55, "refractive_index_at_589_nm": 1.97, "refractive_index_at_589_nm_by_polarisation": {"at 25° from c": 1.94, "at 14° from a": 1.96, "along b": 2.01}, "birefringence_at_long_wavelengths": 0.056, "birefringence_at_589_nm": 0.066, "abbe_number": 13, "onset_of_direct_absorption_at_1_per_μm_eV": 3.86, "onset_above_band_gap_eV": 0.17, "onset_of_direct_absorption_at_10_per_μm_eV": 3.94, "direct_absorption_at_589_nm_per_μm": 0, "efficiency_of_an_ideal_solar_cell_0.5_μm_thick_by_direct_absorption_percent": 0.1}, "structure": {"cell": {"a": 9.919, "b": 9.679, "c": 6.362, "beta": 100.92}, "sites": [["Na", "2a", 0, 0, 0], ["Na", "4b", 0.2051, 0.241, 0.539], ["Te", "2a", 0.6146, 0, -0.0309], ["Cl", "2a", 0.115, 0, 0.4075], ["Cl", "2a", 0.4753, 0, 0.2442], ["Cl", "2a", 0.7759, 0, 0.6755], ["Cl", "4b", -0.0165, 0.2891, 0.7563], ["Cl", "4b", 0.2757, 0.3203, 0.1521]], "relaxed_in": "r²SCAN+rVV10", "starting_structure": "a calculated one from the Alexandria database"}, "ground_state": {"method": "r²SCAN+rVV10", "program": "dft", "energy_above_hull_meV_per_atom": 72, "magnetic_order": "none"}, "notes_on_the_results": {"notes": ["Every transition is moved up by 0.65 eV, which makes the least direct gap 3.85 eV, as in HSE06. The band gap in HSE06 is 3.68 eV, and without phonons nothing is absorbed between the two.", "The transition across r²SCAN+rVV10's least direct gap, at the zone-boundary point k = (0, 0, 0.5), is weak: its Kane energy 2|p|²/m is 0.56 eV, as a mean over polarisations. The first transition at that point whose mean Kane energy is 1 eV or more lies 1.83 eV higher. But absorption is strong just above that gap, so the transition across the least direct gap doesn't describe the edge.", "The polarisations' onsets lie close together: their spread, from where one reaches 1 per μm to where all do, is 0.07 eV.", "Up to 11 eV, the mean ε₂, smoothed by 0.1 eV, has peaks of 6.5 at 4.4 eV and 4.8 at 6.4 eV.", "Spin–orbit coupling, which is left out, narrows the least direct gap by 0.30 eV, and may move the onsets by as much.", "The remaining notes are on the crystal's structure and ground state.", "The crystal's relaxation moved far from the starting structure."]}, "run_times": {"this_property": ["HSE06 single point with band energies (11 atoms, 3×3×3 k-mesh, bands at 6 k-points): 42 s on 16 vCPUs (Intel Xeon).", "r²SCAN+rVV10 single point with independent-particle optics (11 atoms, 60 k-points, 100 bands, k·p interpolation between the k-points): 43 s on 4 vCPUs (AMD EPYC).", "r²SCAN+rVV10 single point with independent-particle optics (11 atoms, 60 k-points, 1 k-point for the optics, 24 empty bands): 31 s on 4 vCPUs (AMD EPYC).", "Together these used 16 vCPU-minutes."]}}